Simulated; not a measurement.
{"formula": "TlPt2Se3", "space_group": "P-3m1", "property": "shifts of the vibrations at Γ with pressure", "method": {"name": "harmonic modes at Γ, from force constants by perturbation theory in r²SCAN, in cells with 2% less and more volume, with the shape and atoms relaxed", "program": "The DFT code, with our own scripts for the modes and their slopes", "known_error": "In our tests on 14 insulators without moments, half of 62 measured slopes, all under 10 cm⁻¹ per GPa, were met within 0.4, and nine in ten within 1.1."}, "notes": ["A Grüneisen parameter is −d ln ν/d ln V, and a slope is that times the frequency over the bulk modulus, both at zero pressure and 0 K.", "Under 50 cm⁻¹ neither a Grüneisen parameter nor a slope counts as a value, since a small error in the forces can change them much.", "In our tests, two codes' Grüneisen parameters differed by up to 0.15 for lines above 170 cm⁻¹, and mostly by up to 0.4 for those from 90 to 150, and none under 90 was compared. For a line near 90 cm⁻¹ that pressure softens fast, they were −5.9 and −4.4.", "Polar modes are taken at their transverse frequencies.", "The vibrations are calculated without spin–orbit coupling, which can shift them with such heavy atoms."], "caution": "The crystal's structure or ground state is in some doubt; see the notes after the results.", "structure": {"cell": {"a": 7.465, "c": 6.019}, "sites": [["Tl", "2d", "1/3", "2/3", 0.3448], ["Pt", "1a", 0, 0, 0], ["Pt", "3e", 0.5, 0, 0], ["Se", "6i", 0.1695, 0.8305, 0.7916]], "relaxed_in": "r²SCAN", "starting_structure": "a calculated one from the Materials Project"}, "values": {"highest_mode_slope_cm-1_per_GPa": 2.0, "highest_mode_gruneisen_parameter": 0.2, "least_gruneisen_parameter_of_modes_from_50_cm-1": 0.0, "modes": [{"frequency_cm-1": 48, "symmetry": "Eu", "allowed_in": "infrared", "gruneisen_parameter": null, "slope_cm-1_per_GPa": null, "kinetic_energy_and_motion": "Tl 68%, Pt 21%"}, {"frequency_cm-1": 49, "symmetry": "Eg", "allowed_in": "Raman", "gruneisen_parameter": null, "slope_cm-1_per_GPa": null, "kinetic_energy_and_motion": "Tl 100%"}, {"frequency_cm-1": 63, "symmetry": "A2u", "allowed_in": "infrared", "gruneisen_parameter": 3.0, "slope_cm-1_per_GPa": 8.3, "kinetic_energy_and_motion": "Tl 67%, Pt 21%"}, {"frequency_cm-1": 64, "symmetry": "A1g", "allowed_in": "Raman", "gruneisen_parameter": 2.5, "slope_cm-1_per_GPa": 7.2, "kinetic_energy_and_motion": "Tl 100%"}, {"frequency_cm-1": 71, "symmetry": "Eu", "allowed_in": "infrared", "gruneisen_parameter": 1.0, "slope_cm-1_per_GPa": 3.2, "kinetic_energy_and_motion": "Pt 70%, Se 28%"}, {"frequency_cm-1": 96, "symmetry": "Eu", "allowed_in": "infrared", "gruneisen_parameter": 0.7, "slope_cm-1_per_GPa": 2.9, "kinetic_energy_and_motion": "Pt 86%"}, {"frequency_cm-1": 97, "symmetry": "A2u", "allowed_in": "infrared", "gruneisen_parameter": 0.4, "slope_cm-1_per_GPa": 1.7, "kinetic_energy_and_motion": "Pt 70%, Se 25%"}, {"frequency_cm-1": 98, "symmetry": "A1u", "allowed_in": "neither Raman nor infrared", "gruneisen_parameter": 0.0, "slope_cm-1_per_GPa": 0.0, "kinetic_energy_and_motion": "Pt 65%, Se 35%"}, {"frequency_cm-1": 124, "symmetry": "A2u", "allowed_in": "infrared", "gruneisen_parameter": 0.4, "slope_cm-1_per_GPa": 2.1, "kinetic_energy_and_motion": "Pt 90%"}, {"frequency_cm-1": 156, "symmetry": "Eu", "allowed_in": "infrared", "gruneisen_parameter": 0.0, "slope_cm-1_per_GPa": 0.2, "kinetic_energy_and_motion": "Pt 66%, Se 34%"}, {"frequency_cm-1": 164, "symmetry": "Eg", "allowed_in": "Raman", "gruneisen_parameter": 0.1, "slope_cm-1_per_GPa": 1.1, "kinetic_energy_and_motion": "Se 100%"}, {"frequency_cm-1": 173, "symmetry": "Eg", "allowed_in": "Raman", "gruneisen_parameter": 0.15, "slope_cm-1_per_GPa": 1.2, "kinetic_energy_and_motion": "Se 100%; stretches Pt–Se"}, {"frequency_cm-1": 178, "symmetry": "A2g", "allowed_in": "neither Raman nor infrared", "gruneisen_parameter": 0.14, "slope_cm-1_per_GPa": 1.1, "kinetic_energy_and_motion": "Se 100%; stretches Pt–Se"}, {"frequency_cm-1": 190, "symmetry": "A1g", "allowed_in": "Raman", "gruneisen_parameter": 0.25, "slope_cm-1_per_GPa": 2.1, "kinetic_energy_and_motion": "Se 100%"}, {"frequency_cm-1": 199, "symmetry": "Eu", "allowed_in": "infrared", "gruneisen_parameter": 0.27, "slope_cm-1_per_GPa": 2.4, "kinetic_energy_and_motion": "Se 62%, Pt 38%; stretches Pt–Se"}, {"frequency_cm-1": 207, "symmetry": "Eg", "allowed_in": "Raman", "gruneisen_parameter": 0.11, "slope_cm-1_per_GPa": 1.0, "kinetic_energy_and_motion": "Se 100%; stretches Pt–Se"}, {"frequency_cm-1": 210, "symmetry": "A1g", "allowed_in": "Raman", "gruneisen_parameter": 0.28, "slope_cm-1_per_GPa": 2.6, "kinetic_energy_and_motion": "Se 100%; stretches Pt–Se"}, {"frequency_cm-1": 211, "symmetry": "A2u", "allowed_in": "infrared", "gruneisen_parameter": 0.09, "slope_cm-1_per_GPa": 0.9, "kinetic_energy_and_motion": "Se 65%, Pt 35%; stretches Pt–Se"}, {"frequency_cm-1": 213, "symmetry": "A1u", "allowed_in": "neither Raman nor infrared", "gruneisen_parameter": 0.27, "slope_cm-1_per_GPa": 2.5, "kinetic_energy_and_motion": "Se 65%, Pt 35%; stretches Pt–Se"}, {"frequency_cm-1": 218, "symmetry": "Eu", "allowed_in": "infrared", "gruneisen_parameter": 0.19, "slope_cm-1_per_GPa": 1.8, "kinetic_energy_and_motion": "Se 68%, Pt 32%; stretches Pt–Se"}, {"frequency_cm-1": 219, "symmetry": "Eu", "allowed_in": "infrared", "gruneisen_parameter": 0.22, "slope_cm-1_per_GPa": 2.2, "kinetic_energy_and_motion": "Se 59%, Pt 40%; stretches Pt–Se"}, {"frequency_cm-1": 222, "symmetry": "A2u", "allowed_in": "infrared", "gruneisen_parameter": 0.2, "slope_cm-1_per_GPa": 2.0, "kinetic_energy_and_motion": "Se 63%, Pt 37%; stretches Pt–Se"}], "bulk_modulus_GPa": 22, "percent_change_of_axes_for_1_percent_of_volume": {"a": 0.04, "c": 0.91}}, "ground_state": {"method": "r²SCAN", "program": "dft", "energy_above_hull_meV_per_atom": 0, "magnetic_order": "none"}, "notes_on_the_results": {"notes": ["A separate calculation of its harmonic spectrum, by frozen waves, found no imaginary mode at its own wavevectors.", "The remaining notes are on the crystal's structure and ground state.", "Without spin–orbit coupling, a narrow gap in r²SCAN of a compound of Sb, Te, Hg or Tl can be too wide as well as too narrow."]}, "run_times": {"this_property": ["r²SCAN relaxation in a fixed cell, 5 runs (12 atoms, 150 k-points): from 11 s (1 step) to 18 s (4 steps) on 16 vCPUs (AMD EPYC), summing to 65 s.", "r²SCAN DFPT Γ-point phonons with their ground state, 4 runs (12 atoms): from 72 s (5×5×5 k-mesh) to 3.5 min (384 k-points) on 16 vCPUs (Intel Xeon), summing to 11 min.", "Together these used 3.2 vCPU-hours."]}}